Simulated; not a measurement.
{"formula": "SrRuO3", "space_group": "Pnma", "property": "dilute substitutional solute", "of": {"solute": "As"}, "method": {"name": "r²SCAN supercell, relaxed in a fixed cell and corrected for its strain", "program": "dft", "known_error": "In pure non-magnetic metals, plain r²SCAN missed 22 measured heats of solution by 0.13 eV on average and up to 0.5, 32 changes of volume by 0.6 Å³ and up to 3.8, with transition metals' the worst, and 18 bindings with a vacancy by 0.07 eV and up to 0.2, and all three heats at saturation were 0.3 to 0.7 eV too high; no compound was checked; no magnet was checked in this functional."}, "notes": ["One atom of As took the place of one of Ru or Sr or O in a ferromagnetic supercell of 80 atoms that repeats every 11.1 Å, and the atoms were relaxed in the fixed cell. Each of four unlike sites was calculated.", "No site between the atoms was calculated. Each relaxation kept its starting symmetry, so a lower form with less would have been missed. Zero-point motion and the entropy of vibrations are left out.", "An element's sites are numbered in the order in which the structure lists them.", "The remaining notes are on the crystal's structure and ground state.", "Without a U, r²SCAN can turn an insulating oxide or halide with moments into a metal.", "r²SCAN can give a metal moments that are too large, or that the real one lacks, and can choose the wrong order."], "caution": "The crystal's structure or ground state is in some doubt; see the notes after the results.", "values": {"replaces": "Ru", "heat_of_solution_from_its_element_eV": -1.07, "chemical_potential_of_the_replaced_atom_for_that_heat_from_its_element_eV": -1.27, "heat_of_solution_at_saturation_eV": 2.07, "change_of_volume_Å3_per_solute_atom": -3.9}, "structure": {"cell": {"a": 5.544, "b": 7.846, "c": 5.579}, "sites": [["Sr", "4c", 0.0231, 0.25, 0.4966], ["Ru", "4a", 0, 0, 0], ["O", "4c", 0.4957, 0.25, 0.5564], ["O", "8d", 0.2208, 0.5294, 0.721]], "relaxed_in": "r²SCAN", "starting_structure": "a calculated one from the Materials Project"}, "ground_state": {"method": "r²SCAN", "program": "dft", "energy_above_hull_meV_per_atom": 0, "magnetic_order": "ferromagnetic"}, "notes_on_the_results": {"notes": ["Its heat of solution on Ru is −1.07 eV, counted from black As (space group Cmce, not its usual form), so dissolving it gives off heat. That is for the growth of the host that favours the solute most, with a chemical potential, counted from the element at 0 K, of −1.27 eV for Ru, in equilibrium with solid Sr₅Ru₄O₁₅ (structure by analogy). It would be 0.75 eV on Sr, 4.26 eV on O2 and 4.30 eV on O1, in the growth that favours each. So those differences aren't site preferences. In a growth in which the host is poorest in Ru, the As prefers the site of Ru to that of Sr by 1.83 eV. In a growth in which the host is poorest in Sr, the As prefers the site of Ru to that of Sr by 1.83 eV. In a growth in which the host is poorest in O, the As prefers the site of Ru to that of Sr by 1.78 eV. At saturation the heat on Ru is 2.07 eV, with chemical potentials, counted from the elements at 0 K, of −1.88 eV for As and 0.00 eV for Ru, in equilibrium with elemental Ru, solid RuO₂ from the Materials Project and solid Sr₃(AsO₄)₂ from the Materials Project. The higher that is, the less dissolves.", "Relaxing moves the nearest atoms: 6 O by 0.13 Å inwards on average. By the cell's stress and the host's bulk modulus, each atom of As would shrink the crystal by 3.9 Å³, or 32% of a mean atom's volume. The As has next to no moment. It changes the crystal's net moment by −3.00 μB.", "The remaining notes are on the crystal's structure and ground state.", "The ground state leaves out spin–orbit coupling, which is strong on Ru, and can change or remove the moments, and with them the order and any gap."]}, "run_times": {"this_property": ["Choice of a supercell: 3 s on 16 vCPUs (AMD EPYC).", "r²SCAN single point (20 atoms, 576 k-points, spin-polarised): 87 s on 4 vCPUs (Intel Xeon 6975P-C).", "r²SCAN single point, 5 runs (spin-polarised): from 32 s (20 atoms, 576 k-points) to 9.3 min (80 atoms, 144 k-points) on 16 vCPUs (AMD EPYC), summing to 26 min.", "r²SCAN single point (80 atoms, 144 k-points, spin-polarised): 7.9 min on 32 vCPUs (AMD EPYC).", "r²SCAN relaxation in a fixed cell, 8 runs (80 atoms, 16 k-points, spin-polarised): from 79 s (4 steps) to 4.0 min (9 steps) on 16 vCPUs (AMD EPYC), summing to 21 min.", "Together these used 17 vCPU-hours.", "Its runs, timed or not, include those on the perfect crystal, but not any shared ones behind its elements' energies and its competing phases."]}}